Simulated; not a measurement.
{"title": "Ge dissolved in Re", "series": ["Ge in elemental metals, on the host's site", "Guests in Re, on the host's site"], "method": "Plane-wave PAW DFT in our DFT code, in a neutral periodic cell of the ideal crystal, of fixed size, at 0 K, with no zero-point energy or spin–orbit coupling. The learned potential PET-OMat-S 1.0 proposed starting structures, and gives none of the values. r²SCAN relaxed them with quicker settings: a 2×2×2 k-mesh, a smearing of 0.2 eV, coarser grids, larger cores for a host's late metals, and plane waves that fade out around 390 eV. r²SCAN's energies are single points at those structures, on a 6×6×5 mesh (interpolated from a coarser one) with that cutoff at 450 eV and a search for lower electronic and magnetic states, and are extrapolated from a smearing of 0.1 eV to none. PBEsol, RPBE and optB86b-vdW gave single points on the coarse mesh, with spin only where r²SCAN has moments and with those structures stretched to each one's own lattice, and take r²SCAN's correction for the mesh.", "definitions": "A solution energy is that of putting one guest atom in the crystal, and is positive where that costs energy. The guest comes from diamond-cubic Ge. A removed host atom joins the host. A relaxation volume is by how much the defect would swell the crystal at a fixed shape (which the bulk modulus also assumes), from the cell's pressure. The strain energy is roughly what that swelling would take off the solution energy, and hasn't been taken off. A route's highest saddle includes the making of any vacancy, and so is its activation energy in equilibrium, along its easiest direction. Routes and sites that aren't listed aren't compared, and may be lower.", "known_errors": "These solution energies haven't been checked against measurements. In metals, solutes' activation energies by vacancies were on average 6% off the measured ones, and their differences 74%. That misses our mark for the differences. In tests, a final mesh 1.6 times as dense moved 9 solution energies by 0.03 eV on average (0.9% of their size, and 0.06 eV at most). Cells of twice the size moved 15 solution energies by 0.05 eV on average (1.4% of their size, and 0.19 eV at most). VASP in our DFT code's place moved 9 solution energies by 0.01 eV on average (0.3% of their size, and 0.03 eV at most).", "host": {"name": "Re", "structure": "hexagonal close-packed", "space_group": "P6_3/mmc (194)", "r²SCAN lattice constants, Å": [2.759, 2.759, 4.46], "r²SCAN bulk modulus, GPa": 387, "supercell": "96 sites, at least 11.04 Å from their images"}, "sites": {"on the Re site": {"solution energy, eV": {"r²SCAN": 0.56, "PBEsol": 0.52, "RPBE": 0.66, "optB86b-vdW": 0.67}, "agreement": "r²SCAN, PBEsol, RPBE and optB86b-vdW put it from 0.52 to 0.67 eV, a spread of 27% of r²SCAN's value.", "in r²SCAN": {"guest's nearest atoms' distances, Å": {"Re": [2.76, 2.76, 2.76, 2.76, 2.77, 2.77, 2.77, 2.77, 2.77, 2.77, 2.77, 2.77]}, "guest's Bader charge, e": -0.13, "guest's Bader volume, Å³": 13.6, "guest's moment, μB": 0.0, "relaxation volume, Å³": -0.1, "those distances in the perfect crystal, Å": {"Re": [2.74, 2.74, 2.74, 2.74, 2.74, 2.74, 2.76, 2.76, 2.76, 2.76, 2.76, 2.76]}, "guest's distance from the site, Å": 0.0, "largest move of a host atom, Å": 0.1, "strain energy of the fixed cell, eV": 0.0, "atoms around the guest (x y z from it, Å)": "Re 1.39 -2.38 0.00; Re 2.76 -0.02 0.00; Re -2.76 -0.02 0.00; Re -1.36 2.40 0.00; Re -1.37 -0.79 2.27; Re 1.37 2.40 0.00; Re -1.37 -0.79 -2.27; Re 0.00 1.59 -2.27; Re -1.40 -2.39 0.00; Re 0.00 1.59 2.27; Re 1.37 -0.79 2.27; Re 1.37 -0.79 -2.27"}}}, "compared": {"each route's highest saddle over the guest on its lowest site, eV": {"by vacancies": {"r²SCAN": 4.63, "PBEsol": 4.87, "RPBE": 4.42, "optB86b-vdW": 4.67}}}, "run_times": ["r²SCAN relaxation of the perfect supercell, in our DFT code (96 atoms): 49 s on 16 vCPUs (AMD EPYC).", "r²SCAN single points at the full cutoff, on the fine mesh with a search for lower electronic states, and on the coarse mesh, in our DFT code (96 atoms): 520 s on 16 vCPUs (AMD EPYC).", "single points in PBEsol, RPBE, optB86b-vdW, in our DFT code (96 atoms): 114 s on 8 vCPUs (AMD EPYC).", "relaxations of a reference crystal or molecule in each functional, in our DFT code, 4 runs (2 to 8 atoms): 7 to 20 s each on 8 vCPUs (AMD EPYC).", "a search for single sites' forms with the learned potential PET-OMat-S 1.0, which only proposes structures (96 atoms): 47 s on 4 vCPUs (AMD EPYC).", "r²SCAN relaxations of one site, in our DFT code (96 atoms): 100 s on 8 vCPUs (Intel Xeon 6975P-C).", "r²SCAN single points at the full cutoff, on the fine mesh with a search for lower electronic states, and on the coarse mesh, in our DFT code (96 atoms): 33 s on one H100.", "single points in PBEsol, RPBE, optB86b-vdW, in our DFT code (96 atoms): 10 s on one H100."]}